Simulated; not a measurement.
{"material": "amorphous Ga₀.₆Y₀.₄O₁.₂₉N₀.₁₄ on 4H-SiC", "family": "amorphous insulators on GaN and silicon carbide", "design": {"channel": "4H-SiC", "host": "Ga", "guest": "Y", "share": 0.4, "nitrogen": 0.1}, "what": "band alignment of amorphous Ga₀.₆Y₀.₄O₁.₂₉N₀.₁₄ on 4H-SiC(0001)", "method": "The line-up is the mean of 10 stacks in r²SCAN, and the insulator's edges are the median of 6 vibrating cells in dielectric-dependent PBE0. All were quenched with the learned potential PET-MAD. The channel's edges are HSE06's, with spin–orbit coupling. The code is our DFT code, but for the channel's lattice and spin–orbit shift and the permittivity, which are VASP's. The interfaces are abrupt, with no interlayer. A stack has a gap if r²SCAN gives it over 0.3 eV at its one k-point. The others are averaged in, and the barriers are unsound if they are the majority. The optical permittivity is from r²SCAN in VASP.", "check_against_measurements": {"summary": "Barriers for holes were compared with 18 photoemission values from three groups, mostly of simple oxides on GaN. A change of insulator within one group's values was 0.63 eV off, against 1.03 eV for predicting no change, but among the metal oxides alone it was hardly better than predicting no change. Barriers for electrons failed the same check (1.6 eV off, no better than no change), and oxynitrides, the interface's own dipole and the other properties are unchecked.", "properties": {"barrier for holes": {"bar": "missed, with an error in a change of 0.63 eV, where 0.5 was allowed and predicting no change gives 1.03", "least_change_taken_as_resolved": "0.65 eV"}}, "failed": {"barrier for electrons": "an error in a change of 1.63 eV, against a bar of 0.50 and 1.60 for predicting no change"}}, "known_limit": "Against 12 measured cases on GaN and SiC, ten of this method's conduction edges were within about 0.8 eV, as often high as low. MgO's was about 3 eV too low, and that of an oxide of Al and Ti 1.5 eV too high. So a change in the barrier for electrons between insulators was no better than predicting none.", "caveats": ["By our own rule, a cell is partly crystallised if its cations' strongest Bragg peak is over half a perfect crystal's. Glassy ones have 0.15 to 0.4 of it, and some lie between.", "The hybrid's gaps of these glasses can miss those of real films by about 2 eV either way. Silica's is 9.9 eV against a measured 8.9 (Afanas'ev and Stesmans, 2000), and MgO's barriers on GaN are 2.3 eV for holes and 0.1 for electrons, against a measured 1.2 and 2.8 (Supardan and colleagues, 2019)."], "percent_of_stacks_with_a_gap": 90.0, "channel_gap_ev": 3.137, "values": {"electron_barrier_ev": -0.138, "hole_barrier_ev": 1.814, "insulator_gap_ev": 4.812, "density_g_cm3": 4.999, "optical_permittivity": 3.702}, "standard_errors_of_sampling": {"electron_barrier_ev": 0.133, "hole_barrier_ev": 0.13, "insulator_gap_ev": 0.094, "density_g_cm3": 0.052, "optical_permittivity": 0.051}, "partly_crystallised_but_counted_with_the_rest": {"stacks": "0 of 10", "cells_of_the_glass": "0 of 6"}, "definitions": "The barrier for holes is the channel's valence edge less the insulator's, and that for electrons is the insulator's conduction edge less the channel's. By our own rule, the glass's valence edge passes over one filled level for every 20 anions, which in oxides usually puts it 0.2 to 0.7 eV under the highest, and with nitrogen can put it further. Its conduction edge passes over up to as many empty levels that are spread over fewer than ten atoms.", "run_times": ["r²SCAN and HSE06 on the channel's crystal in our DFT code (8 atoms): 8 s on 16 vCPUs (Intel Xeon).", "melt, quench and vibrations of the glass with PET-MAD, 6 runs (114 atoms): 1,025 to 2,283 s each on 4 vCPUs (AMD EPYC, Intel Xeon).", "r²SCAN relaxation of the glass in our DFT code, 6 runs (114 atoms): 193 to 865 s each on 16 vCPUs (AMD EPYC, Intel Xeon).", "levels of the glass in our DFT code, once with HSE06 and twice with dielectric-dependent PBE0, 6 runs (114 atoms): 347 to 786 s each on 16 vCPUs (AMD EPYC).", "melt and quench of the insulator on the channel with PET-MAD, 10 runs (289 atoms): 1,306 to 3,503 s each on 16 vCPUs (AMD EPYC).", "r²SCAN relaxation of the stack in our DFT code, 10 runs (385 atoms): 258 to 488 s each on 16 vCPUs (AMD EPYC, Intel Xeon)."]}